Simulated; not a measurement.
{"formula": "Sr2Pt4CuP3", "space_group": "P-4m2", "property": "electric field gradients and quadrupole couplings", "method": {"name": "r²SCAN", "program": "dft", "known_error": "In our tests on 74 crystals, 83 quadrupole couplings of various elements lay typically 10% from the measured ones, and within 25% four times in five, though small ones can be far off."}, "notes": ["The gradients are for atoms at rest. Vzz is the tensor's principal value of largest size. A coupling is the size of eQVzz/h, for the isotope's tabulated quadrupole moment Q (Stone, IAEA, INDC(NDS)-0833, 2021). A site's number counts its element's sites in the structure's order.", "Spin–orbit coupling is left out, which can move the gradients at and beside Pt. In our tests it moved some heavy elements' by next to nothing, and Bi's in Bi₂Se₃ by over half."], "caution": "Some of these results are doubtful; see the notes after them.", "values": {"sites": {"Sr": {"Vzz_1e21_V_per_m2": -0.26, "asymmetry": 0.81, "isotope": "87Sr", "quadrupole_coupling_size_MHz": 1.94, "highest_NQR_line_MHz": 0.305}, "Pt1": {"Vzz_1e21_V_per_m2": null}, "Pt2": {"Vzz_1e21_V_per_m2": null}, "Pt3": {"Vzz_1e21_V_per_m2": null}, "Cu": {"Vzz_1e21_V_per_m2": 1.52, "asymmetry": 0.0, "Vzz_axis": "along c", "isotope": "63Cu", "quadrupole_coupling_size_MHz": 8.1, "highest_NQR_line_MHz": 4.05}, "P1": {"Vzz_1e21_V_per_m2": -1.58, "asymmetry": 0.0}, "P2": {"Vzz_1e21_V_per_m2": 0.42, "asymmetry": 0.92}}}, "structure": {"cell": {"a": 4.315, "c": 9.626}, "sites": [["Sr", "2g", 0, 0.5, 0.2564], ["Pt", "1a", 0, 0, 0], ["Pt", "1b", 0.5, 0.5, 0], ["Pt", "2g", 0, 0.5, 0.6255], ["Cu", "1c", 0.5, 0.5, 0.5], ["P", "1d", 0, 0, 0.5], ["P", "2g", 0, 0.5, 0.8713]], "relaxed_in": "r²SCAN", "starting_structure": "a calculated one from the Alexandria database"}, "ground_state": {"method": "r²SCAN", "program": "dft", "energy_above_hull_meV_per_atom": 108, "magnetic_order": "none"}, "notes_on_the_results": {"notes": ["In 10²¹ V/m², Vzz comes out as +6.68 (asymmetry 0.00) at Pt1, +6.56 (asymmetry 0.00) at Pt2 and +22.6 (asymmetry 0.09) at Pt3. That isn't given as a value, since it's what is left of large parts that cancel, on which our codes have disagreed.", "By Löwdin's projections, Cu's d orbitals hold 9.77 electrons, and dxy + dx²−y² − (dxz + dyz)/2 − dz² is −0.02, with z along the axis of Vzz. These counts move charge from anions to cations, so they compare only between sites with like neighbours, and to about 0.03 electron. A positive imbalance makes Vzz more positive, but uneven p orbitals, which aren't counted, often outweigh it.", "At Sr, P1 and P2, a coarser mesh of k-points may change the gradient by up to a quarter, or by 0.04 × 10²¹ V/m² where it is small.", "Where the asymmetry is near 1, Vzz's sign and axis say little."]}, "run_times": {"this_property": ["r²SCAN single point with electric field gradients (10 atoms, 2,250 k-points): 34 s on 16 vCPUs (AMD EPYC).", "r²SCAN single point with electric field gradients (10 atoms, 1,024 k-points): 51 s on 4 vCPUs (AMD EPYC).", "r²SCAN single point (10 atoms, 486 k-points): 33 s on 4 vCPUs (AMD EPYC).", "Together these used 15 vCPU-minutes."]}}